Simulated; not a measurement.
{"subject": "A step of wet etching: the Si–C bond of Si(OH)₂F–CH₂SiH₃, attacked in water by F⁻, with 3 further water molecules", "context": "The cluster is a free molecule that stands for one site of SiC or SiCO, with no lattice to hold it. The etchant is met in ammonium fluoride and buffered HF. Clusters and etchants are crossed systematically, so this needn't be a workable etch, and one step's rate isn't a film's etch rate.", "cluster_smiles": "O[Si:1](O)(F)[CH2:2][SiH3]", "etchant_smiles": "[F-:3]", "numbered_atoms": "1 is the centre, 2 leaves it, and 3 or an atom like it attacks. Protons on N, O, S and halogens are free to move, so the names are of the starting forms.", "total_charge": -1, "method": {"search": "A learned potential (OrbMol-v2), with a correction for the solvent that we fitted to DFT, searched at random for the complexes, intermediates and saddles, with protons passing directly or by way of the other molecules. It kept only paths on which the named etchant breaks the named bond, though a water may bind the centre too, and which leave the cluster's other bonds whole. So an attack by another of the molecules, on another bond or on a capping group may be faster. Most of that search ran on a quicker network that we taught to copy the potential, which then refined the lowest. All structures are closed shells, so no path by way of radicals, or of the solid's own electrons and holes, was searched.", "structures_and_vibrations": "B3LYP-D4 in PySCF, in a C-PCM continuum of water with SMD's radii (but at least 2 Å for metals), then converged the lowest candidates, followed each saddle downhill to both its ends by relaxations in short steps, and gave the vibrations, by differences of its forces. Its basis is def2-SVP on H to F, and def2-TZVP on heavier atoms without the main groups' f functions, with diffuse functions on N, chalcogens and halogens. Every structure, vibration and energy here is from DFT or beyond. ", "energies": "Final energies are single points by PySCF, in the def2-TZVPD basis with density fitting, in SMD's continuum of water at 25 °C, with SMD18's radii for Br and I and at least 2 Å for each metal. Elements past Kr have def2's scalar-relativistic core potentials, and there is no other relativity, no spin–orbit coupling and no counterpoise correction. The second continuum is C-PCM, with 1.2 times the van der Waals radii (1.32 Å for H, and at least 2.4 Å for metals) and no surface tensions. The values in a vacuum are on the same structures. There most ions with two or more negative charges don't bind their last electrons, which only the basis holds in. CCSD(T) is a composite estimate of its basis limit in a vacuum, with ωB97M-V's solvation energy added: Hartree–Fock in quadruple zeta, MP2's correlation extrapolated from triple and quadruple zeta (both by PySCF), and Psi4's DLPNO-CCSD(T) less its local MP2 in triple zeta, with its normal cut-offs, but for a tight one on pairs and looser ones on triples. The bases are jun-cc-pV(n+d)Z for H, B to F and Al to Cl, cc-pwCVnZ for the d block, and aug-cc-pwCVnZ less its highest diffuse shell for the heavier p block, with core potentials from Cu on. The d block's outer cores and the heavier p block's d shells are correlated, and other cores are frozen. On 14 small reactions of ours, the local approximation was 0.014 eV (0.6% of their mean size) from canonical CCSD(T) on average, and at most 0.04 eV (3%), and bound every complex a little too weakly.", "charges_and_bond_orders": "Charges, Wiberg's bond orders (both in intrinsic atomic orbitals) and frontier levels are ωB97M-V's in SMD. Atoms are numbered by their lines in that point's own structure, and angles are in degrees.", "free_energies": "A free energy adds to each method's energy the zero-point and thermal terms of a rigid rotor and harmonic oscillator, with Grimme's free-rotor entropy for soft modes, at 1 mol/L. Each state is the lowest arrangement that was found for it, with no symmetry number or entropy of conformers, so values are for one bond. Changes of conformer and of hydrogen bonds, the moves of protons away from an intermediate's centre or within the reactants' and products' complexes, and a metal's uptake of water are all taken to be fast.", "barriers_and_rates": "The barrier is the largest rise in free energy along the path, from the separate reactants, their complex, or any intermediate that is reached before that rise's top. B3LYP-D4, with estimated thermal terms, judges which minima off the path are so reached. But where such a minimum seemed deep enough to raise the barrier, and its way in lay within about 30 kJ/mol of that top, ωB97M-V at 25 °C settles it for all methods. Every method's barrier is along the path that is lowest by ωB97M-V, which needn't be its own lowest. Rates are Eyring's, with no tunnelling or recrossing. The continuum is that of pure water at 25 °C at every temperature, which is a rough stand-in for a hot or concentrated bath, and its own entropy is counted in the energy. Bringing molecules together costs a gas's entropy here, so a barrier from the separate reactants probably grows too fast with temperature, by roughly 15 kJ/mol in 100 K, and these rates give no reliable activation energy."}, "known_errors": "These calculations missed their check against measurements, in every method. On 31 measured rates of molecules in water, ωB97M-V's barriers are 13 kJ/mol (17%) off on average, which is over a hundredfold in rate. It orders 49 of 53 clearly different pairs of molecules' rates rightly, but its differences are about as far off as the measured ones are large. Against 19 etch rates of Si, Ge and their compounds, each taken as one site's barrier, it's 27 kJ/mol (30%) off, and orders only 16 of 21 clear pairs rightly, so it doesn't predict selectivities. Its 22 activation energies are 30 kJ/mol (51%) too low on average. No molecule tested an oxidation, fluoride's attack on Si, or any bond of Si or Ge but Si–O, and nothing tested HfO₂, ZrO₂, a low-k film or any III–V compound but AlN. In our own tests, three new searches in place of the one, with an earlier and less thorough way of following them up, moved 102 barriers by 4 kJ/mol (6%) on average, 13 of them by over 10, and by at most 26. Converging and vibrating the structures again in a triple-zeta basis on every atom moved 21 smaller cases' barriers by 1.2 kJ/mol (1.4%) on average, and by at most 4. The forces leave out the grid's response. Adding it, on a finer grid, moved 34 structures' free energies by 0.3 kJ/mol on average (0.4% of a typical barrier), and by at most 3.", "separate_reactants": {"about": "The zero of every level is the cluster alone at 1 mol/L, and the etchant together with its waters at 1 mol/L, each in the continuum.", "cluster": {"centre": "Si2", "centre's_charge": 1.91, "centre's_neighbours": [{"atoms": "Si2–C5", "group": "CH₂(Si), which leaves", "length_ang": 1.829, "bond_order": 0.81, "charge": -1.15}, {"atoms": "Si2–O1", "group": "OH", "length_ang": 1.635, "bond_order": 0.77, "charge": -0.91, "hydrogen_bonds_accepted": 0, "angle_from_the_leaving_atom": 110}, {"atoms": "Si2–O3", "group": "OH", "length_ang": 1.635, "bond_order": 0.77, "charge": -0.91, "hydrogen_bonds_accepted": 0, "angle_from_the_leaving_atom": 109}, {"atoms": "Si2–F4", "group": "F", "length_ang": 1.624, "bond_order": 0.62, "charge": -0.59, "hydrogen_bonds_accepted": 0, "angle_from_the_leaving_atom": 110}], "highest_filled_eV": -11.272, "lowest_empty_eV": 0.721}, "etchant_with_its_waters": {"molecules": "F⁻ + 3 H₂O", "highest_filled_eV": -11.043, "imaginary_modes_counted_as_real_per_cm": ["44i"]}}, "mechanism": "associative: the centre takes a new group, and the bond breaks afterwards", "lowest_path_found": [{"point": "the reactants' complex", "molecules": "Si₂CH₇O₂F + F⁻ + 3 H₂O", "free_energy_at_25_C_kJ_per_mol": {"ωB97M-V": 16.0, "PBE0-D3(BJ)": 11.3, "r²SCAN-D4": 5.1, "LC-ωPBE-D3(BJ)": 21.1, "CCSD(T)": 20.0, "ωB97M-V in C-PCM": 9.3}, "energy_without_thermal_terms_by_ωB97M-V_kJ_per_mol": -61.6, "centre": "Si2", "centre's_charge": 1.87, "centre's_neighbours": [{"atoms": "Si2–C5", "group": "CH₂(Si), which leaves", "length_ang": 1.84, "bond_order": 0.8, "charge": -1.14}, {"atoms": "Si2–O1", "group": "OH", "length_ang": 1.629, "bond_order": 0.79, "charge": -0.94, "hydrogen_bonds_accepted": 0, "angle_from_the_leaving_atom": 110}, {"atoms": "Si2–O3", "group": "OH", "length_ang": 1.622, "bond_order": 0.82, "charge": -0.95, "hydrogen_bonds_accepted": 0, "angle_from_the_leaving_atom": 111}, {"atoms": "Si2–F4", "group": "F", "length_ang": 1.64, "bond_order": 0.58, "charge": -0.6, "hydrogen_bonds_accepted": 0, "angle_from_the_leaving_atom": 108}]}, {"point": "saddle 1", "what": "Between the two ends of its descents, Si2–F7 forms.", "unstable_mode_per_cm": "154i", "that_mode_mostly_changes": ["Si2–F7"], "free_energy_at_25_C_kJ_per_mol": {"ωB97M-V": 34.3, "PBE0-D3(BJ)": 40.0, "r²SCAN-D4": 28.7, "LC-ωPBE-D3(BJ)": 44.8, "CCSD(T)": 39.9, "ωB97M-V in C-PCM": 30.0}, "energy_without_thermal_terms_by_ωB97M-V_kJ_per_mol": -44.9, "centre": "Si2", "centre's_charge": 1.87, "centre's_neighbours": [{"atoms": "Si2–C5", "group": "CH₂(Si), which leaves", "length_ang": 1.855, "bond_order": 0.76, "charge": -1.13}, {"atoms": "Si2–O1", "group": "OH", "length_ang": 1.638, "bond_order": 0.78, "charge": -0.92, "hydrogen_bonds_accepted": 0, "angle_from_the_leaving_atom": 118}, {"atoms": "Si2–O3", "group": "OH", "length_ang": 1.659, "bond_order": 0.73, "charge": -0.92, "hydrogen_bonds_accepted": 0, "angle_from_the_leaving_atom": 118}, {"atoms": "Si2–F4", "group": "F", "length_ang": 1.657, "bond_order": 0.55, "charge": -0.63, "hydrogen_bonds_accepted": 0, "angle_from_the_leaving_atom": 101}, {"atoms": "Si2–F7", "group": "F", "length_ang": 2.333, "bond_order": 0.16, "charge": -0.68, "hydrogen_bonds_accepted": 2, "angle_from_the_leaving_atom": 84}]}, {"point": "intermediate 1", "what": "an adduct", "molecules": "Si₂CH₇O₂F₂⁻ + 3 H₂O", "free_energy_at_25_C_kJ_per_mol": {"ωB97M-V": 17.5, "PBE0-D3(BJ)": 23.1, "r²SCAN-D4": 14.8, "LC-ωPBE-D3(BJ)": 27.6, "CCSD(T)": 17.9, "ωB97M-V in C-PCM": 11.0}, "energy_without_thermal_terms_by_ωB97M-V_kJ_per_mol": -65.6, "centre": "Si2", "centre's_charge": 1.86, "centre's_neighbours": [{"atoms": "Si2–C5", "group": "CH₂(Si), which leaves", "length_ang": 1.876, "bond_order": 0.73, "charge": -1.12}, {"atoms": "Si2–O1", "group": "OH", "length_ang": 1.695, "bond_order": 0.67, "charge": -0.88, "hydrogen_bonds_accepted": 1, "angle_from_the_leaving_atom": 120}, {"atoms": "Si2–O3", "group": "OH", "length_ang": 1.692, "bond_order": 0.69, "charge": -0.87, "hydrogen_bonds_accepted": 1, "angle_from_the_leaving_atom": 121}, {"atoms": "Si2–F4", "group": "F", "length_ang": 1.755, "bond_order": 0.46, "charge": -0.67, "hydrogen_bonds_accepted": 0, "angle_from_the_leaving_atom": 92}, {"atoms": "Si2–F7", "group": "F", "length_ang": 1.74, "bond_order": 0.45, "charge": -0.64, "hydrogen_bonds_accepted": 1, "angle_from_the_leaving_atom": 92}]}, {"point": "saddle 2", "what": "Between the two ends of its descents, Si2–C5 breaks and H12 moves from O3 to C5.", "unstable_mode_per_cm": "388i", "that_mode_mostly_changes": ["C5–H12"], "free_energy_at_25_C_kJ_per_mol": {"ωB97M-V": 143.5, "PBE0-D3(BJ)": 142.0, "r²SCAN-D4": 130.6, "LC-ωPBE-D3(BJ)": 162.8, "CCSD(T)": 144.7, "ωB97M-V in C-PCM": 132.7}, "energy_without_thermal_terms_by_ωB97M-V_kJ_per_mol": 77.0, "centre": "Si2", "centre's_charge": 1.99, "centre's_neighbours": [{"atoms": "Si2–C5", "group": "CH₂(Si), which leaves", "length_ang": 2.712, "bond_order": 0.17, "charge": -1.2}, {"atoms": "Si2–O1", "group": "OH", "length_ang": 1.617, "bond_order": 0.81, "charge": -0.93, "hydrogen_bonds_accepted": 0, "angle_from_the_leaving_atom": 89}, {"atoms": "Si2–O3", "group": "OH", "length_ang": 1.642, "bond_order": 0.74, "charge": -0.93, "hydrogen_bonds_accepted": 1, "angle_from_the_leaving_atom": 73}, {"atoms": "Si2–F4", "group": "F", "length_ang": 1.616, "bond_order": 0.61, "charge": -0.59, "hydrogen_bonds_accepted": 0, "angle_from_the_leaving_atom": 82}, {"atoms": "Si2–F7", "group": "F", "length_ang": 1.637, "bond_order": 0.58, "charge": -0.61, "hydrogen_bonds_accepted": 0, "angle_from_the_leaving_atom": 171}], "other_changing_bonds": [{"atoms": "O3–H12", "length_ang": 1.032, "bond_order": 0.64}, {"atoms": "C5–H12", "length_ang": 1.804, "bond_order": 0.16}]}, {"point": "the products' complex", "molecules": "SiH₃O₃F₂⁻ + SiCH₆ + 2 H₂O", "free_energy_at_25_C_kJ_per_mol": {"ωB97M-V": -77.8, "PBE0-D3(BJ)": -65.9, "r²SCAN-D4": -81.2, "LC-ωPBE-D3(BJ)": -65.7, "CCSD(T)": -78.1, "ωB97M-V in C-PCM": -81.2}, "energy_without_thermal_terms_by_ωB97M-V_kJ_per_mol": -155.2, "centre": "Si2", "centre's_charge": 1.95, "centre's_neighbours": [{"atoms": "Si2–C5", "group": "CH₃(Si), which leaves", "length_ang": 4.295, "bond_order": 0, "charge": -0.88}, {"atoms": "Si2–O1", "group": "OH", "length_ang": 1.688, "bond_order": 0.66, "charge": -0.88, "hydrogen_bonds_accepted": 1}, {"atoms": "Si2–O3", "group": "OH", "length_ang": 1.675, "bond_order": 0.71, "charge": -0.93, "hydrogen_bonds_accepted": 0}, {"atoms": "Si2–F4", "group": "F", "length_ang": 1.694, "bond_order": 0.49, "charge": -0.66, "hydrogen_bonds_accepted": 0}, {"atoms": "Si2–F7", "group": "F", "length_ang": 1.742, "bond_order": 0.47, "charge": -0.67, "hydrogen_bonds_accepted": 0}, {"atoms": "Si2–O8", "group": "OH", "length_ang": 1.685, "bond_order": 0.67, "charge": -0.89, "hydrogen_bonds_accepted": 1}]}], "barrier": {"at_25_C_kJ_per_mol": {"ωB97M-V": 143.5, "PBE0-D3(BJ)": 142.0, "r²SCAN-D4": 130.6, "LC-ωPBE-D3(BJ)": 162.8, "CCSD(T)": 144.7, "ωB97M-V in C-PCM": 132.7}, "range_over_the_methods_kJ_per_mol": 32.2, "that_range_as_percent_of_ωB97M-V's_barrier": 22, "by_ωB97M-V_it_runs": "from the separate reactants to saddle 2", "its_parts_by_ωB97M-V_kJ_per_mol": {"energy_in_a_vacuum": -22.6, "the_continuum": 99.6, "zero_point_energy": 6.6, "thermal_enthalpy": -4.1, "minus_T_times_entropy": 64.0}, "the_same_rise_by_the_structures'_B3LYP-D4_kJ_per_mol": 165.7}, "rates": [{"celsius": 25, "barrier_by_ωB97M-V_kJ_per_mol": 143.5, "log10_of_the_rate_per_second_with_1_mol_per_L_of_etchant": {"ωB97M-V": -12.3, "PBE0-D3(BJ)": -12.1, "r²SCAN-D4": -10.1, "LC-ωPBE-D3(BJ)": -15.7, "CCSD(T)": -12.6, "ωB97M-V in C-PCM": -10.4}, "log10_of_the_dilute_rate_constant_from_the_separate_reactants_by_ωB97M-V_L_per_mol_s": -12.3}, {"celsius": 80, "barrier_by_ωB97M-V_kJ_per_mol": 155.1, "log10_of_the_rate_per_second_with_1_mol_per_L_of_etchant": {"ωB97M-V": -10.1, "PBE0-D3(BJ)": -9.8, "r²SCAN-D4": -8.2, "LC-ωPBE-D3(BJ)": -12.9, "CCSD(T)": -10.2, "ωB97M-V in C-PCM": -8.5}}], "net_reaction": {"about": "That bond's reaction with the neutral reagent, between separate molecules in the continuum with no explicit water, each at 1 mol/L but for water, which is pure. Against eight measured equilibria, ωB97M-V's net reactions are 28 kJ/mol (109%) too favourable for the four in which HF replaces a borate's OH, and 6 (47%) off on average for the rest. Against the NBS tables (Wagman et al., J. Phys. Chem. Ref. Data 11, Suppl. 2, 1982), ωB97M-V in SMD hydrates a lone HF 14 kJ/mol (43%) too weakly, and a water 4 kJ/mol (16%) too strongly, which by itself makes the side with HF too high.", "smiles": "F + O[Si](O)(F)C[SiH3] >> C[SiH3] + O[Si](O)(F)F", "free_energy_at_25_C_kJ_per_mol": {"ωB97M-V": -119.5, "PBE0-D3(BJ)": -113.0, "r²SCAN-D4": -127.0, "LC-ωPBE-D3(BJ)": -111.5, "CCSD(T)": -122.2, "ωB97M-V in C-PCM": -123.0}, "energy_without_thermal_terms_by_ωB97M-V_kJ_per_mol": -114.7}, "starts_in_the_search": 7857, "series": ["Si–CH₂SiH₃, with OH or F on the centre, in which what changes is the number of F groups on the centre", "Si(OH)₂F–CH₂SiH₃ with each etchant"], "structures_ang": {"the separate cluster": ["O 1.239 -0.969 -1.337", "Si 0.697 -0.942 0.206", "O -0.572 -1.939 0.470", "F 1.916 -1.478 1.137", "C 0.239 0.766 0.675", "Si -1.131 1.597 -0.307", "H 1.563 -1.793 -1.733", "H -0.510 -2.887 0.274", "H -0.060 0.757 1.738", "H 1.142 1.397 0.601", "H -0.752 1.716 -1.737", "H -1.381 2.959 0.229", "H -2.391 0.817 -0.216"], "the reactants' complex": ["O 0.855 0.897 -0.290", "Si 0.739 -0.576 0.395", "O -0.449 -0.727 1.488", "F 0.388 -1.622 -0.819", "C 2.365 -1.059 1.109", "Si 3.878 -0.844 0.021", "F -2.849 -0.400 0.814", "O -2.875 2.197 0.831", "O -2.445 -0.638 -1.760", "O -1.326 1.906 -1.445", "H 0.052 1.314 -0.720", "H -1.883 2.165 -0.672", "H 2.525 -0.473 2.032", "H 2.305 -2.119 1.414", "H 3.699 -1.533 -1.284", "H 4.140 0.593 -0.245", "H 5.079 -1.418 0.683", "H -2.940 1.201 0.868", "H -2.651 -0.605 -0.785", "H -1.674 -1.223 -1.823", "H -1.422 -0.597 1.227", "H -3.781 2.509 0.687", "H -1.728 1.050 -1.726"], "saddle 1": ["O 0.411 0.809 1.857", "Si 0.954 1.164 0.353", "O 0.109 2.288 -0.527", "F 2.170 2.193 0.807", "C 1.916 -0.133 -0.561", "Si 2.171 0.194 -2.385", "F -0.892 -0.045 -0.404", "O -0.824 -2.521 0.354", "O -3.131 0.501 0.806", "O -1.559 -1.006 2.594", "H -0.296 0.139 2.014", "H -0.681 1.882 -0.917", "H 1.429 -1.114 -0.458", "H 2.912 -0.205 -0.091", "H 0.881 0.213 -3.122", "H 2.844 1.502 -2.606", "H 3.025 -0.860 -2.997", "H -1.545 -2.999 -0.081", "H -0.845 -1.601 -0.032", "H -3.136 1.446 1.020", "H -2.292 0.357 0.287", "H -1.348 -1.708 1.938", "H -2.271 -0.495 2.150"], "intermediate 1": ["O -1.404 0.400 -0.700", "Si 0.138 -0.300 -0.742", "O 0.445 -1.699 0.159", "F -0.372 -1.296 -2.094", "C 1.499 0.506 -1.750", "Si 0.944 2.023 -2.685", "F 0.527 0.636 0.672", "O -0.491 0.335 3.194", "O -2.890 0.271 1.669", "O 0.209 -2.334 2.804", "H -2.163 0.283 2.327", "H 0.292 -2.507 -0.352", "H 2.333 0.810 -1.096", "H 1.893 -0.208 -2.492", "H -0.168 1.708 -3.622", "H 0.469 3.089 -1.762", "H 2.053 2.602 -3.494", "H -0.091 0.583 2.335", "H -1.974 0.073 -1.412", "H 1.092 -2.563 3.130", "H -2.410 0.323 0.812", "H -0.270 -0.623 3.251", "H 0.338 -2.114 1.847"], "saddle 2": ["O 1.095 1.873 0.589", "Si 1.703 0.438 1.022", "O 1.636 -0.879 0.042", "F 1.645 0.157 2.612", "C -0.829 -0.528 1.146", "Si -1.211 -2.099 1.986", "F 3.300 0.783 0.932", "O 1.474 -0.318 -2.671", "O -0.926 1.001 -2.830", "O -1.291 2.353 -0.492", "H 0.161 1.982 0.253", "H 0.644 -1.069 0.256", "H -1.004 0.324 1.825", "H -1.456 -0.381 0.247", "H -2.608 -2.347 2.501", "H -0.955 -3.281 1.100", "H -0.351 -2.307 3.194", "H 2.209 0.268 -2.906", "H 1.611 -0.530 -1.718", "H -1.594 0.313 -2.973", "H -1.213 1.850 -1.344", "H -0.064 0.515 -2.780", "H -1.975 1.882 0.008"], "the products' complex": ["O 0.482 0.481 -1.666", "Si -0.026 1.950 -1.009", "O -0.389 3.241 -2.014", "F 1.590 2.456 -0.950", "C -1.283 -1.329 1.463", "Si -1.056 -2.555 0.074", "F -1.682 1.410 -1.061", "O -0.117 2.115 0.665", "O 2.520 -0.804 -0.344", "O 1.963 0.723 1.970", "H -0.248 -0.130 -1.849", "H -1.320 3.268 -2.275", "H -2.300 -0.904 1.445", "H -0.561 -0.504 1.369", "H -1.995 -3.701 0.203", "H -1.302 -1.920 -1.250", "H 0.329 -3.100 0.058", "H -1.127 -1.817 2.439", "H -0.975 1.854 1.028", "H 2.255 -1.732 -0.248", "H 1.789 -0.385 -0.862", "H 1.231 1.251 1.584", "H 2.224 0.131 1.231"]}, "run_times": ["search by a learned potential (OrbMol-v2) plus a model of solvation, 3 runs (10 to 23 atoms): 39 to 1,766 s each on 16 vCPUs (AMD EPYC, Intel Xeon).", "convergence of saddles, with the descents to their ends, by B3LYP-D4 in C-PCM water, in PySCF, 2 runs (23 atoms): 345 to 535 s each on 8 vCPUs (AMD EPYC, Intel Xeon).", "relaxation of the lowest candidates by B3LYP-D4 in C-PCM water, in PySCF, 3 runs (23 atoms): 267 to 337 s each on 8 vCPUs (AMD EPYC, Intel Xeon).", "vibrations by B3LYP-D4 in C-PCM water, in PySCF, 5 runs (23 atoms): 471 to 656 s each on 16 vCPUs (AMD EPYC, Intel Xeon).", "relaxation of the lowest candidates by B3LYP-D4 in C-PCM water, in PySCF, 5 runs (2 to 13 atoms): 12 to 165 s each on 4 vCPUs (AMD EPYC, Intel Xeon).", "vibrations by B3LYP-D4 in C-PCM water, in PySCF, 5 runs (2 to 13 atoms): 7 to 311 s each on 4 vCPUs (AMD EPYC, Intel Xeon).", "search by a learned potential (OrbMol-v2) plus a model of solvation, 3 runs (2 to 8 atoms): 11 to 118 s each on 4 vCPUs (AMD EPYC, Intel Xeon).", "def2-TZVPD single points in PySCF, in four functionals in SMD water, and in ωB97M-V also in C-PCM and a vacuum, 10 runs (2 to 23 atoms): 11 to 604 s each on 4 vCPUs (AMD EPYC, Intel Xeon)."]}